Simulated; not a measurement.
{"material": "amorphous Al₀.₈Si₀.₂O₀.₉₇N₀.₄₂ on GaN", "family": "amorphous insulators on GaN and silicon carbide", "design": {"channel": "GaN", "host": "Al", "guest": "Si", "share": 0.2, "nitrogen": 0.3}, "what": "one cell of amorphous Al₀.₈Si₀.₂O₀.₉₇N₀.₄₂", "formula": "Al42N22O52Si11", "method": "Quenched from the melt with the learned potential PET-MAD, which also gave the vibrations, and relaxed with its cell in r²SCAN (our DFT code). The gap with vibrations is from one snapshot, so its difference from the gap at rest is noisy. A gap is at Γ. It passes over one filled level for every 20 anions, and up to as many empty ones that are spread over fewer than ten atoms. Our DFT code is version 0.2.0, and VASP is version 6.6.1, in our patched build r10. PET-MAD gives forces in two ways, as the gradient of its energy and by a quicker direct prediction, which needn't agree with it. This cell was quenched with the gradient, and the glasses in the method's own check against measurements with the direct forces. The optical permittivity is from r²SCAN in VASP.", "check_against_measurements": {"summary": "Barriers for holes were compared with 18 photoemission values from three groups, mostly of simple oxides on GaN. A change of insulator within one group's values was 0.63 eV off, against 1.03 eV for predicting no change, but among the metal oxides alone it was hardly better than predicting no change. Barriers for electrons failed the same check (1.6 eV off, no better than no change), and oxynitrides, the interface's own dipole and the other properties are unchecked.", "properties": {"barrier for holes": {"bar": "missed, with an error in a change of 0.63 eV, where 0.5 was allowed and predicting no change gives 1.03", "least_change_taken_as_resolved": "0.65 eV"}}, "failed": {"barrier for electrons": "an error in a change of 1.63 eV, against a bar of 0.50 and 1.60 for predicting no change"}}, "known_limit": "Against 12 measured cases on GaN and SiC, ten of this method's conduction edges were within about 0.8 eV, as often high as low. MgO's was about 3 eV too low, and that of an oxide of Al and Ti 1.5 eV too high. So a change in the barrier for electrons between insulators was no better than predicting none.", "caveats": ["By our own rule, a cell is partly crystallised if its cations' strongest Bragg peak is over half a perfect crystal's. Glassy ones have 0.15 to 0.4 of it, and some lie between.", "The hybrid's gaps of these glasses can miss those of real films by about 2 eV either way. Silica's is 9.9 eV against a measured 8.9 (Afanas'ev and Stesmans, 2000), and MgO's barriers on GaN are 2.3 eV for holes and 0.1 for electrons, against a measured 1.2 and 2.8 (Supardan and colleagues, 2019)."], "quench_ps": 14.1, "partly_crystallised": false, "density_g_cm3": 3.042, "optical_permittivity_zz": 3.164, "gap_ev": {"r2scan": 3.733, "hse06": 4.589, "dielectric_dependent_pbe0": 5.905, "dielectric_dependent_pbe0_with_vibrations": 5.65}, "cations": {"Al": {"anions_around": 4.452, "median_bond_angstrom": 1.856}, "Si": {"anions_around": 4.0, "median_bond_angstrom": 1.673}}, "largest_force_left_ev_angstrom": 0.028, "structure_from_learned_potential": {"lattice_angstrom": [[11.26, 0.0, 0.0], [0.0, 11.26, 0.0], [0.0, 0.0, 11.26]], "sites_fractional": [["Si", 0.3904, 0.2917, 0.3868], ["O", 0.4217, 0.3841, 0.2827], ["N", 0.5044, 0.1527, 0.8734], ["O", 0.851, 0.991, 0.7201], ["N", 0.7219, 0.8755, 0.1075], ["O", 0.2995, 0.5437, 0.6468], ["O", 0.0061, 0.7788, 0.4125], ["Al", 0.8292, 0.9604, 0.1962], ["N", 0.1139, 0.5528, 0.4852], ["Si", 0.651, 0.2324, 0.4226], ["O", 0.6687, 0.5969, 0.6452], ["N", 0.3336, 0.2155, 0.0126], ["N", 0.1645, 0.3631, 0.65], ["N", 0.1327, 0.1177, 0.6231], ["Al", 0.8174, 0.8262, 0.7331], ["O", 0.1024, 0.3307, 0.9487], ["Al", 0.557, 0.9025, 0.1277], ["Al", 0.0536, 0.0606, 0.4889], ["Si", 0.7029, 0.7315, 0.1496], ["Si", 0.6337, 0.1401, 0.8044], ["O", 0.8912, 0.2696, 0.0295], ["Al", 0.2025, 0.6446, 0.3515], ["Al", 0.1348, 0.9112, 0.2319], ["Al", 0.6702, 0.8751, 0.9085], ["Al", 0.8952, 0.2669, 0.4269], ["Si", 0.3413, 0.546, 0.1415], ["Al", 0.045, 0.2482, 0.6736], ["O", 0.7893, 0.9098, 0.3432], ["O", 0.4888, 0.4464, 0.7071], ["Al", 0.7793, 0.29, 0.1519], ["Al", 0.5529, 0.4104, 0.1962], ["Al", 0.5447, 0.5908, 0.7404], ["Si", 0.9646, 0.3489, 0.9316], ["O", 0.6426, 0.3375, 0.521], ["Si", 0.7354, 0.5994, 0.3602], ["Si", 0.3539, 0.1518, 0.869], ["Al", 0.2846, 0.0671, 0.4033], ["N", 0.5133, 0.844, 0.97], ["O", 0.9727, 0.8788, 0.1732], ["O", 0.4794, 0.5143, 0.1038], ["Al", 0.811, 0.08, 0.5955], ["N", 0.9109, 0.4906, 0.9289], ["Al", 0.2545, 0.9983, 0.6757], ["N", 0.5156, 0.198, 0.3693], ["Si", 0.9952, 0.5164, 0.4032], ["O", 0.6305, 0.5152, 0.2957], ["Al", 0.9547, 0.817, 0.9993], ["N", 0.619, 0.2885, 0.1175], ["O", 0.7076, 0.0993, 0.4635], ["N", 0.355, 0.0709, 0.5519], ["Al", 0.9799, 0.1474, 0.0873], ["Al", 0.1081, 0.2557, 0.3146], ["O", 0.5548, 0.9552, 0.2883], ["Al", 0.1392, 0.9732, 0.9469], ["Al", 0.5167, 0.1977, 0.029], ["N", 0.2801, 0.7375, 0.4604], ["O", 0.7075, 0.0448, 0.8939], ["N", 0.5534, 0.7279, 0.1849], ["O", 0.8471, 0.1132, 0.1738], ["Al", 0.5202, 0.4289, 0.5543], ["O", 0.0387, 0.5761, 0.2791], ["O", 0.6588, 0.8197, 0.7522], ["Al", 0.3277, 0.4, 0.7313], ["Al", 0.4929, 0.092, 0.2527], ["O", 0.3428, 0.6047, 0.2731], ["O", 0.0004, 0.1614, 0.3841], ["O", 0.3025, 0.454, 0.8797], ["O", 0.7876, 0.7894, 0.5663], ["Al", 0.3295, 0.6084, 0.8883], ["Al", 0.263, 0.225, 0.5813], ["Si", 0.8544, 0.552, 0.0547], ["O", 0.4806, 0.7035, 0.6485], ["O", 0.9985, 0.3724, 0.3701], ["O", 0.2961, 0.7497, 0.8293], ["O", 0.1526, 0.7563, 0.2372], ["Al", 0.2426, 0.3565, 0.9976], ["O", 0.9196, 0.9883, 0.5171], ["O", 0.3324, 0.6542, 0.0412], ["Al", 0.6531, 0.9558, 0.4043], ["O", 0.242, 0.4495, 0.1207], ["Al", 0.2491, 0.1241, 0.1291], ["O", 0.8722, 0.4686, 0.6831], ["O", 0.6371, 0.691, 0.4224], ["Al", 0.9941, 0.7188, 0.2349], ["O", 0.9478, 0.2836, 0.8], ["O", 0.3237, 0.2387, 0.7531], ["O", 0.7986, 0.6856, 0.2562], ["Al", 0.8185, 0.5973, 0.6052], ["O", 0.5776, 0.9002, 0.5258], ["Al", 0.8206, 0.3228, 0.7057], ["O", 0.1589, 0.8628, 0.6494], ["N", 0.1542, 0.9684, 0.3914], ["Al", 0.6228, 0.7605, 0.5954], ["N", 0.2484, 0.2344, 0.3998], ["O", 0.492, 0.6128, 0.8833], ["Al", 0.8644, 0.0074, 0.8764], ["O", 0.0882, 0.8235, 0.9073], ["O", 0.5195, 0.0595, 0.1039], ["N", 0.8359, 0.8455, 0.8981], ["O", 0.339, 0.073, 0.2528], ["O", 0.9467, 0.6727, 0.0805], ["N", 0.8843, 0.2314, 0.5866], ["O", 0.4658, 0.552, 0.4675], ["O", 0.6243, 0.0824, 0.6712], ["O", 0.3968, 0.3322, 0.5293], ["Al", 0.5063, 0.6319, 0.3298], ["Al", 0.3712, 0.6502, 0.5535], ["N", 0.2723, 0.0174, 0.8559], ["Al", 0.8803, 0.8522, 0.4583], ["Al", 0.4949, 0.0052, 0.6112], ["O", 0.886, 0.6847, 0.7223], ["Al", 0.9535, 0.5612, 0.7891], ["O", 0.7638, 0.2775, 0.3344], ["N", 0.9929, 0.0398, 0.9661], ["N", 0.8493, 0.553, 0.4467], ["Al", 0.3917, 0.8786, 0.8581], ["O", 0.1981, 0.9729, 0.0978], ["O", 0.8288, 0.4502, 0.1534], ["Si", 0.1539, 0.5149, 0.6256], ["N", 0.1036, 0.5989, 0.745], ["Al", 0.154, 0.829, 0.4872], ["Al", 0.4991, 0.6801, 0.0298], ["O", 0.7079, 0.2616, 0.7888], ["N", 0.1122, 0.197, 0.167], ["Al", 0.1474, 0.7547, 0.7718], ["O", 0.7268, 0.6311, 0.0432], ["O", 0.4131, 0.9254, 0.7133]]}, "structure_after_r2scan": {"lattice_angstrom": [[11.012, -0.282, -0.133], [-0.282, 11.226, 0.026], [-0.133, 0.026, 11.413]], "sites_fractional": [["Si", 0.4001, 0.3001, 0.4002], ["O", 0.4146, 0.3833, 0.2854], ["N", 0.507, 0.1446, 0.87], ["O", 0.8487, 0.9765, 0.7223], ["N", 0.7163, 0.8746, 0.1033], ["O", 0.2953, 0.5538, 0.652], ["O", 0.9971, 0.7824, 0.4029], ["Al", 0.8265, 0.9623, 0.1951], ["N", 0.0505, 0.5666, 0.5517], ["Si", 0.6598, 0.2409, 0.4383], ["O", 0.667, 0.5885, 0.6132], ["N", 0.333, 0.2146, 0.0008], ["N", 0.1693, 0.3626, 0.6559], ["N", 0.1359, 0.116, 0.627], ["Al", 0.8141, 0.8115, 0.7436], ["O", 0.0899, 0.3151, 0.9616], ["Al", 0.5488, 0.9069, 0.1264], ["Al", 0.0596, 0.0604, 0.4895], ["Si", 0.6961, 0.7288, 0.1437], ["Si", 0.6375, 0.129, 0.8051], ["O", 0.8765, 0.2661, 0.0293], ["Al", 0.2146, 0.6671, 0.3125], ["Al", 0.1297, 0.9301, 0.2266], ["Al", 0.6722, 0.8655, 0.9239], ["Al", 0.9069, 0.2689, 0.4354], ["Si", 0.3357, 0.5326, 0.1265], ["Al", 0.0471, 0.2443, 0.6793], ["O", 0.7883, 0.9133, 0.3415], ["O", 0.4992, 0.4697, 0.7126], ["Al", 0.7779, 0.2789, 0.162], ["Al", 0.5431, 0.401, 0.1958], ["Al", 0.5551, 0.6294, 0.7451], ["Si", 0.9532, 0.3452, 0.932], ["O", 0.6632, 0.342, 0.5419], ["Si", 0.736, 0.5963, 0.349], ["Si", 0.3548, 0.1517, 0.8597], ["Al", 0.2956, 0.0731, 0.4013], ["N", 0.507, 0.8488, 0.9695], ["O", 0.9673, 0.8833, 0.1694], ["O", 0.4727, 0.4969, 0.0946], ["Al", 0.8128, 0.0737, 0.6024], ["N", 0.9044, 0.487, 0.9358], ["Al", 0.2561, 0.9947, 0.671], ["N", 0.5227, 0.2101, 0.3796], ["Si", 0.997, 0.5221, 0.4221], ["O", 0.6256, 0.5117, 0.2867], ["Al", 0.9575, 0.8083, 0.0065], ["N", 0.605, 0.2641, 0.1408], ["O", 0.711, 0.104, 0.4707], ["N", 0.3607, 0.0657, 0.5509], ["Al", 0.9827, 0.1558, 0.0832], ["Al", 0.1173, 0.2574, 0.3202], ["O", 0.5653, 0.9786, 0.2776], ["Al", 0.14, 0.9801, 0.9447], ["Al", 0.5113, 0.1896, 0.0215], ["N", 0.2684, 0.7253, 0.4489], ["O", 0.7099, 0.0346, 0.8937], ["N", 0.544, 0.7222, 0.1754], ["O", 0.8456, 0.1175, 0.1771], ["Al", 0.55, 0.4549, 0.5681], ["O", 0.0609, 0.5892, 0.3064], ["O", 0.658, 0.7676, 0.7759], ["Al", 0.3436, 0.4054, 0.7267], ["Al", 0.5118, 0.1226, 0.2397], ["O", 0.3411, 0.6003, 0.2542], ["O", 0.0047, 0.164, 0.3897], ["O", 0.3024, 0.4444, 0.8733], ["O", 0.7903, 0.7796, 0.568], ["Al", 0.296, 0.605, 0.8686], ["Al", 0.2704, 0.2245, 0.5868], ["Si", 0.8515, 0.5462, 0.0595], ["O", 0.4847, 0.7108, 0.6264], ["O", 0.0156, 0.3804, 0.383], ["O", 0.2867, 0.7595, 0.8297], ["O", 0.1498, 0.7748, 0.2221], ["Al", 0.2402, 0.3506, 0.985], ["O", 0.9201, 0.9876, 0.5214], ["O", 0.3157, 0.6402, 0.0303], ["Al", 0.6556, 0.9686, 0.399], ["O", 0.2327, 0.4316, 0.1147], ["Al", 0.2563, 0.1304, 0.1286], ["O", 0.8581, 0.4741, 0.6933], ["O", 0.6398, 0.6929, 0.4014], ["Al", 0.9889, 0.7227, 0.244], ["O", 0.946, 0.2923, 0.7973], ["O", 0.3367, 0.2408, 0.7454], ["O", 0.8008, 0.6882, 0.2498], ["Al", 0.8372, 0.5985, 0.5969], ["O", 0.5853, 0.8963, 0.5158], ["Al", 0.8135, 0.3233, 0.6964], ["O", 0.1535, 0.8544, 0.6421], ["N", 0.1572, 0.9697, 0.3903], ["Al", 0.6246, 0.742, 0.5529], ["N", 0.2548, 0.2372, 0.4137], ["O", 0.4697, 0.6254, 0.8733], ["Al", 0.8694, 0.0014, 0.8759], ["O", 0.0842, 0.8285, 0.9099], ["O", 0.4998, 0.0539, 0.0956], ["N", 0.8378, 0.8407, 0.9055], ["O", 0.3493, 0.0955, 0.254], ["O", 0.9525, 0.6658, 0.0902], ["N", 0.8905, 0.2291, 0.5915], ["O", 0.4643, 0.5546, 0.4586], ["O", 0.6331, 0.0697, 0.6733], ["O", 0.4153, 0.3443, 0.539], ["Al", 0.5019, 0.6232, 0.316], ["Al", 0.3662, 0.6441, 0.5425], ["N", 0.2701, 0.017, 0.846], ["Al", 0.8759, 0.8537, 0.4578], ["Al", 0.4991, 0.9939, 0.6059], ["O", 0.9067, 0.6891, 0.7258], ["Al", 0.9524, 0.5589, 0.7994], ["O", 0.7714, 0.2818, 0.3448], ["N", 0.9986, 0.0535, 0.9618], ["N", 0.8441, 0.5489, 0.437], ["Al", 0.3886, 0.8846, 0.8565], ["O", 0.2034, 0.9797, 0.0933], ["O", 0.8244, 0.4437, 0.1579], ["Si", 0.1453, 0.5129, 0.6523], ["N", 0.1192, 0.5898, 0.7857], ["Al", 0.1496, 0.8226, 0.4817], ["Al", 0.4778, 0.6888, 0.0155], ["O", 0.7121, 0.2539, 0.7906], ["N", 0.1155, 0.1869, 0.1788], ["Al", 0.1351, 0.7586, 0.7747], ["O", 0.7261, 0.6261, 0.0452], ["O", 0.4174, 0.923, 0.7135]]}, "run_times": ["r²SCAN and HSE06 on the channel's crystal in our DFT code (4 atoms): 11 s on 16 vCPUs (Intel Xeon).", "melt and quench of the insulator on the channel with PET-MAD, 10 runs (312 atoms): 1,148 to 1,841 s each on 16 vCPUs (AMD EPYC).", "r²SCAN relaxation of the stack in our DFT code, 10 runs (402 atoms): 343 to 545 s each on 16 vCPUs (AMD EPYC, Intel Xeon).", "melt, quench and vibrations of the glass with PET-MAD, on its energy's gradient, 6 runs (127 atoms): 3,241 to 4,919 s each on 4 vCPUs (AMD EPYC, Intel Xeon).", "r²SCAN relaxation of the glass in our DFT code, 6 runs (127 atoms): 77 to 167 s each on 16 vCPUs (AMD EPYC).", "levels of the glass in our DFT code, once with HSE06 and twice with dielectric-dependent PBE0, 6 runs (127 atoms): 122 to 222 s each on 16 vCPUs (AMD EPYC, Intel Xeon)."]}